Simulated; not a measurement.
{"formula": "Hf3CuAl3Ge2", "space_group": "P-62m", "property": "plasma frequency and Fermi velocity", "method": {"name": "r²SCAN", "program": "The DFT code and BoltzTraP2 26.3.1", "known_error": "In our tests on 28 metals, its plasma frequencies missed the measured ones by 13% in the median and were mostly too high, most of all in the magnets Fe and FeSn, at 1.7 and 2.6 times the measured."}, "notes": ["BoltzTraP2 interpolated the bands from 720 irreducible k-points. The sums over the Fermi surface are at 300 K, without spin–orbit coupling. The plasma frequency is Drude's, unscreened. All electrons are taken to have one mean free path λ, which isn't calculated. Correlations that make electrons heavier are left out."], "structure": {"cell": {"a": 6.756, "c": 3.776}, "sites": [["Hf", "3f", 0.3912, 0, 0], ["Cu", "1a", 0, 0, 0], ["Al", "3g", 0.7578, 0, 0.5], ["Ge", "2d", "1/3", "2/3", 0.5]], "relaxed_in": "r²SCAN", "starting_structure": "a calculated one from the Alexandria database"}, "values": {"plasma_frequency_eV": 1.64, "rms_fermi_velocity_1e5_m_per_s": 3.63, "resistivity_times_mean_free_path_1e-16_ohm_m2": 69.8, "lowest_plasma_frequency_eV": 1.62, "highest_plasma_frequency_eV": 1.66, "resistivity_times_mean_free_path_along_best_axis_1e-16_ohm_m2": 67.5, "resistivity_times_mean_free_path_along_worst_axis_1e-16_ohm_m2": 75.1}, "ground_state": {"method": "r²SCAN", "program": "dft", "energy_above_hull_meV_per_atom": 28, "magnetic_order": "none"}, "notes_on_the_results": {"notes": ["The plasma frequency is 1.66 eV in the ab plane and 1.62 along c, with a root mean square of 1.64. On their own k-mesh, these sums have 0.13 states per eV and atom at the Fermi level.", "The resistivity times λ is 67.5 × 10⁻¹⁶ Ω m² in the ab plane and 75.1 along c, with a harmonic mean of 69.8."]}, "run_times": {"this_property": ["r²SCAN single point with band energies, 2 runs (9 atoms, 396 k-points): 25 s (bands at 56 k-points) and 36 s (bands at 126 k-points) on 4 vCPUs (AMD EPYC).", "r²SCAN single point with band energies, 5 runs (9 atoms, 396 k-points): from 17 s (bands at 312 k-points) to 24 s (bands at 720 k-points) on 16 vCPUs (AMD EPYC), summing to 1.8 min.", "BoltzTraP2, band interpolation and Boltzmann transport, 4 runs (9 atoms): from 3 s (5 bands, 56 irreducible k-points) to 6 s (6 bands, 720 irreducible k-points) on 4 vCPUs (Intel Xeon), summing to 15 s.", "Together these used 33 vCPU-minutes."]}}